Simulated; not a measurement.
{"formula": "La6In2Al", "space_group": "P-62m", "property": "relaxed structure and formation energy", "method": {"name": "r²SCAN", "program": "dft", "known_error": "On alloys and other crystals with few anions or none in our tests, it missed measured formation enthalpies by 0.05 eV per atom and volumes by 1.5% on average. Its competing phases and elements may have used any of our builds. Put on one zero, their energies agreed within 0.13 meV per atom in nine of ten, but about one magnetic run in fifty ended in another state."}, "notes": ["A learned potential took the relaxation's first steps, and DFT finished it. No distortion of lower symmetry was looked for, except any that an order of spins or orbitals brings, so the crystal may be unstable against one.", "The hull is built from a list of measured and predicted phases of these elements, in the same method. Most of those were relaxed by a learned potential and then loosely by DFT, which in a few left the potential's cell as it was.", "The states at the Fermi level are averaged over about 0.1 eV.", "A label such as La1 counts that element's sites, in the structure's order.", "The formation energy is relative to double hcp La, tetragonal In and fcc Al.", "Our list of phases has no other structure of this formula, so none was compared.", "r²SCAN can give a metal moments that are too large, or that the real one lacks, and can choose the wrong order."], "values": {"formation_energy_eV_per_atom": -0.419, "energy_above_hull_meV_per_atom": 24, "cohesive_energy_eV_per_atom": 3.97, "band_gap_eV": 0.0, "states_at_fermi_level_per_eV_per_atom": 0.74, "unenhanced_sommerfeld_coefficient_mJ_per_K2_per_mol_of_atoms": 1.75, "density_g_per_cm3": 5.94, "volume_Å3_per_atom": 33.87, "magnetic_order": "ferromagnetic", "kind_of_order_is_decided_in_this_method": true, "net_moment_μB_per_formula_unit": 3.06, "dimensions_of_bonding": 3, "is_polar": false, "nearest_neighbours_Å": {"La–Al": 3.23, "La–In": 3.27}, "neighbours": {"La1": "2 Al at 3.23 Å, 2 In at 3.27 Å and 8 La (2 at 3.75, 2 at 3.77 and 4 at 3.89 Å)", "La2": "1 Al at 3.52 Å, 4 In at 3.53 Å and 6 La (2 at 3.75 and 4 at 3.89 Å)", "In": "9 La (3 at 3.27 and 6 at 3.53 Å) [tricapped trigonal prism]", "Al": "9 La (6 at 3.23 and 3 at 3.52 Å) [tricapped trigonal prism]"}, "lowest_mixture_of_other_formulas": [{"formula": "La3In", "space_group": "P6_3/mmc", "share_of_atoms": 0.556, "formation_energy_eV_per_atom": -0.392, "structure_is_by_analogy": true}, {"formula": "LaAl", "space_group": "Cmcm", "share_of_atoms": 0.222, "formation_energy_eV_per_atom": -0.466, "structure_is_from": "the Materials Project"}, {"formula": "La5In3", "space_group": "I4/mcm", "share_of_atoms": 0.222, "formation_energy_eV_per_atom": -0.547, "structure_is_by_analogy": true}], "energy_above_that_mixture_meV_per_atom": 24}, "structure": {"cell": {"a": 8.601, "c": 4.759}, "sites": [["La", "3f", 0.2532, 0, 0], ["La", "3g", 0.5908, 0, 0.5], ["In", "2c", "1/3", "2/3", 0], ["Al", "1b", 0, 0, 0.5]], "relaxed_in": "r²SCAN", "before_relaxation": {"source": "a calculated one from the Alexandria database", "space_group": "P-62m", "cell": {"a": 8.575, "c": 4.679}, "sites": [["La", "3f", 0.2574, 0, 0], ["La", "3g", 0.5923, 0, 0.5], ["In", "2c", "1/3", "2/3", 0], ["Al", "1b", 0, 0, 0.5]]}}, "notes_on_the_results": {"notes": ["The La₃In in the mixture lies 6 meV per atom below a measured form, which is in space group Pm-3m (COD 1538828)."]}, "run_times": {"relaxation_and_ground_state": ["The learned potential PET-MAD, first guess at the structure, which DFT may not use (9 atoms): 10 s on 4 vCPUs (AMD EPYC).", "r²SCAN single point, 6 runs (9 atoms): from 24 s (128 k-points, light settings) to 2.9 min (128 k-points, spin-polarised, light settings) on 4 vCPUs (Intel Xeon), summing to 8.1 min.", "r²SCAN single point, 4 runs (spin-polarised): from 22 s (18 atoms, 4×4×4 k-mesh, light settings) to 51 s (9 atoms, 396 k-points) on 16 vCPUs (Intel Xeon), summing to 2.7 min.", "r²SCAN relaxation, 4 runs (spin-polarised): from 20 s (9 atoms, 200 k-points, 4 steps) to 4.9 min (18 atoms, 81 k-points, 5 steps) on 16 vCPUs, summing to 12 min.", "r²SCAN single point with band energies (9 atoms, 432 k-points, bands at 88 k-points, spin-polarised): 74 s on 16 vCPUs (Intel Xeon).", "Together these used 4.8 vCPU-hours."]}}